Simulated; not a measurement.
{"formula": "NaMnP", "space_group": "P4/nmm", "property": "magnetic ground state among collinear orders", "method": {"name": "r²SCAN", "program": "dft", "known_error": "On insulators without a U in our tests, it told rightly whether a magnet has a net moment or is an antiferromagnet in 124 of 135, missed measured ordered moments by 0.4 μB on average, and gave an order to 9 of 22 that really have none. Its competing phases and elements may have used one too. Put on one zero, their energies agreed within 0.13 meV per atom in nine of ten, but about one magnetic run in fifty ended in another state."}, "notes": ["The moments are spins alone, and a site's is that within a sphere whose radius is about 0.4 of its atom's shortest bond."], "caution": "Some of these results are doubtful; see the notes after them.", "structure": {"origin_choice": 2, "cell": {"a": 4.056, "c": 6.827}, "sites": [["Na", "2c", 0.25, 0.25, 0.3593], ["Mn", "2a", 0.75, 0.25, 0], ["P", "2c", 0.25, 0.25, 0.7962]], "relaxed_in": "r²SCAN", "starting_structure": "a calculated one from the Materials Project"}, "values": {"magnetic_order": "antiferromagnetic", "kind_of_order_is_decided_in_this_method": true, "net_moment_μB_per_formula_unit": 0.0, "site_moments_μB": {"Mn": [3.76, -3.76]}, "list_of_orders": [{"order": "the ground state's order (spins opposed in all of the Mn–Mn pairs at 2.87 Å, none at 4.06 Å and none at 6.83 Å)", "energy_meV_per_magnetic_atom": -545}, {"order": "spins opposed in all of the Mn–Mn pairs at 2.87 Å, none at 4.06 Å and all at 6.83 Å", "energy_meV_per_magnetic_atom": -544}, {"order": "spins opposed in half of the Mn–Mn pairs at 2.87 Å, all at 4.06 Å and none at 6.83 Å", "energy_meV_per_magnetic_atom": -399}, {"order": "spins opposed in half of the Mn–Mn pairs at 2.87 Å, half at 4.06 Å and none at 6.83 Å", "energy_meV_per_magnetic_atom": -315}, {"order": "parallel spins", "energy_meV_per_magnetic_atom": 0}]}, "measured": ["The measured ordered moment of its Mn atoms is 3.63 μB, at 15 K, by neutron diffraction (quoted by Schucht et al., Zeitschrift für anorganische und allgemeine Chemie, 1999). The order that was measured isn't listed here, so this moment says nothing for or against the calculated order.", "An ordered moment that is measured by neutrons includes the orbital part, and in an antiferromagnet is lowered by zero-point fluctuations of the spins, while a calculated one is the spin within a sphere."], "ground_state": {"method": "r²SCAN", "program": "dft", "energy_above_hull_meV_per_atom": 0}, "notes_on_the_results": {"notes": ["By their coarse meshes of k-points, the list's energies can be several meV off.", "Spins are opposed in all of the Mn–Mn pairs at 2.87 Å and in none at 4.06 Å. The spins form alternating (100) layers, 2.0 Å apart.", "This is the lowest state found from 29 collinear starts. The list's distances and energies, per Mn, are from rougher runs with fewer k-points, on one structure close to the final one. With the two compared states relaxed and with the full k-points, this state lies 543 meV per Mn below parallel spins. The list leaves out further states, from +4.2 up. In the list, the states at −315 and 0 are metals.", "Without a U, the gap in r²SCAN of a compound with moments on an open d shell can be several times too narrow."]}}